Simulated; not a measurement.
{"subject": "A step of wet etching: the B–O bond of [B(OH)F₂–OSiH₃]⁻, attacked in water by H₃PO₄, with 3 further water molecules", "context": "The cluster is a free molecule that stands for one site of borosilicate glass, with no lattice to hold it. The etchant is met in hot phosphoric acid. Clusters and etchants are crossed systematically, so this needn't be a workable etch, and one step's rate isn't a film's etch rate.", "cluster_smiles": "O[B-:1](F)(F)[O:2][SiH3]", "etchant_smiles": "[OH:3]P(O)(O)=O", "numbered_atoms": "1 is the centre, 2 leaves it, and 3 or an atom like it attacks. Protons on N, O, S and halogens are free to move, so the names are of the starting forms.", "total_charge": -1, "method": {"search": "A learned potential (OrbMol-v2), with a correction for the solvent that we fitted to DFT, searched at random for the complexes, intermediates and saddles, with protons passing directly or by way of the other molecules. It kept only paths on which the named etchant breaks the named bond, though a water may bind the centre too, and which leave the cluster's other bonds whole. So an attack by another of the molecules, on another bond or on a capping group may be faster. Most of that search ran on a quicker network that we taught to copy the potential, which then refined the lowest. All structures are closed shells, so no path by way of radicals, or of the solid's own electrons and holes, was searched.", "structures_and_vibrations": "B3LYP-D4 in PySCF, in a C-PCM continuum of water with SMD's radii (but at least 2 Å for metals), then converged the lowest candidates, followed each saddle downhill to both its ends by relaxations in short steps, and gave the vibrations, by differences of its forces. Its basis is def2-SVP on H to F, and def2-TZVP on heavier atoms without the main groups' f functions, with diffuse functions on N, chalcogens and halogens. Every structure, vibration and energy here is from DFT or beyond. ", "energies": "Final energies are single points by PySCF, in the def2-TZVPD basis with density fitting, in SMD's continuum of water at 25 °C, with SMD18's radii for Br and I and at least 2 Å for each metal. Elements past Kr have def2's scalar-relativistic core potentials, and there is no other relativity, no spin–orbit coupling and no counterpoise correction. The second continuum is C-PCM, with 1.2 times the van der Waals radii (1.32 Å for H, and at least 2.4 Å for metals) and no surface tensions. The values in a vacuum are on the same structures. There most ions with two or more negative charges don't bind their last electrons, which only the basis holds in. CCSD(T) is a composite estimate of its basis limit in a vacuum, with ωB97M-V's solvation energy added: Hartree–Fock in quadruple zeta, MP2's correlation extrapolated from triple and quadruple zeta (both by PySCF), and Psi4's DLPNO-CCSD(T) less its local MP2 in triple zeta, with its normal cut-offs, but for a tight one on pairs and looser ones on triples. The bases are jun-cc-pV(n+d)Z for H, B to F and Al to Cl, cc-pwCVnZ for the d block, and aug-cc-pwCVnZ less its highest diffuse shell for the heavier p block, with core potentials from Cu on. The d block's outer cores and the heavier p block's d shells are correlated, and other cores are frozen. On 14 small reactions of ours, the local approximation was 0.014 eV (0.6% of their mean size) from canonical CCSD(T) on average, and at most 0.04 eV (3%), and bound every complex a little too weakly.", "charges_and_bond_orders": "Charges, Wiberg's bond orders (both in intrinsic atomic orbitals) and frontier levels are ωB97M-V's in SMD. Atoms are numbered by their lines in that point's own structure, and angles are in degrees.", "free_energies": "A free energy adds to each method's energy the zero-point and thermal terms of a rigid rotor and harmonic oscillator, with Grimme's free-rotor entropy for soft modes, at 1 mol/L. Each state is the lowest arrangement that was found for it, with no symmetry number or entropy of conformers, so values are for one bond. Changes of conformer and of hydrogen bonds, the moves of protons away from an intermediate's centre or within the reactants' and products' complexes, and a metal's uptake of water are all taken to be fast.", "barriers_and_rates": "The barrier is the largest rise in free energy along the path, from the separate reactants, their complex, or any intermediate that is reached before that rise's top. B3LYP-D4, with estimated thermal terms, judges which minima off the path are so reached. But where such a minimum seemed deep enough to raise the barrier, and its way in lay within about 30 kJ/mol of that top, ωB97M-V at 25 °C settles it for all methods. Every method's barrier is along the path that is lowest by ωB97M-V, which needn't be its own lowest. Rates are Eyring's, with no tunnelling or recrossing. The continuum is that of pure water at 25 °C at every temperature, which is a rough stand-in for a hot or concentrated bath, and its own entropy is counted in the energy. Bringing molecules together costs a gas's entropy here, so a barrier from the separate reactants probably grows too fast with temperature, by roughly 15 kJ/mol in 100 K, and these rates give no reliable activation energy."}, "known_errors": "These calculations missed their check against measurements, in every method. On 31 measured rates of molecules in water, ωB97M-V's barriers are 13 kJ/mol (17%) off on average, which is over a hundredfold in rate. It orders 49 of 53 clearly different pairs of molecules' rates rightly, but its differences are about as far off as the measured ones are large. Against 19 etch rates of Si, Ge and their compounds, each taken as one site's barrier, it's 27 kJ/mol (30%) off, and orders only 16 of 21 clear pairs rightly, so it doesn't predict selectivities. Its 22 activation energies are 30 kJ/mol (51%) too low on average. No molecule tested an oxidation, fluoride's attack on Si, or any bond of Si or Ge but Si–O, and nothing tested HfO₂, ZrO₂, a low-k film or any III–V compound but AlN. For four reactions of fluoroborates, ωB97M-V's barriers are 16 kJ/mol (17%) off on average. In our own tests, three new searches in place of the one, with an earlier and less thorough way of following them up, moved 102 barriers by 4 kJ/mol (6%) on average, 13 of them by over 10, and by at most 26. Converging and vibrating the structures again in a triple-zeta basis on every atom moved 21 smaller cases' barriers by 1.2 kJ/mol (1.4%) on average, and by at most 4. The forces leave out the grid's response. Adding it, on a finer grid, moved 34 structures' free energies by 0.3 kJ/mol on average (0.4% of a typical barrier), and by at most 3.", "separate_reactants": {"about": "The zero of every level is the cluster alone at 1 mol/L, and the etchant together with its waters at 1 mol/L, each in the continuum.", "cluster": {"centre": "B2", "centre's_charge": 1.0, "centre's_neighbours": [{"atoms": "B2–O5", "group": "O(Si), which leaves", "length_ang": 1.451, "bond_order": 0.78, "charge": -0.93, "hydrogen_bonds_accepted": 0}, {"atoms": "B2–O1", "group": "OH", "length_ang": 1.447, "bond_order": 0.81, "charge": -0.83, "hydrogen_bonds_accepted": 0, "angle_from_the_leaving_atom": 111}, {"atoms": "B2–F3", "group": "F", "length_ang": 1.44, "bond_order": 0.68, "charge": -0.55, "hydrogen_bonds_accepted": 0, "angle_from_the_leaving_atom": 109}, {"atoms": "B2–F4", "group": "F", "length_ang": 1.446, "bond_order": 0.67, "charge": -0.55, "hydrogen_bonds_accepted": 0, "angle_from_the_leaving_atom": 110}], "highest_filled_eV": -10.496, "lowest_empty_eV": 0.838}, "etchant_with_its_waters": {"molecules": "H₃PO₄ + 3 H₂O", "highest_filled_eV": -11.023, "imaginary_modes_counted_as_real_per_cm": ["14i"]}}, "mechanism": "dissociative: the bond breaks before the new group binds", "lowest_path_found": [{"point": "the reactants' complex", "molecules": "BSiH₄O₂F₂⁻ + H₃PO₄ + 3 H₂O", "free_energy_at_25_C_kJ_per_mol": {"ωB97M-V": 6.4, "PBE0-D3(BJ)": 1.2, "r²SCAN-D4": -2.8, "LC-ωPBE-D3(BJ)": 8.4, "ωB97M-V in C-PCM": 1.6}, "energy_without_thermal_terms_by_ωB97M-V_kJ_per_mol": -58.0, "centre": "B2", "centre's_charge": 0.98, "centre's_neighbours": [{"atoms": "B2–O5", "group": "O(Si), which leaves", "length_ang": 1.458, "bond_order": 0.76, "charge": -0.9, "hydrogen_bonds_accepted": 1}, {"atoms": "B2–O1", "group": "OH", "length_ang": 1.446, "bond_order": 0.8, "charge": -0.75, "hydrogen_bonds_accepted": 1, "angle_from_the_leaving_atom": 113}, {"atoms": "B2–F3", "group": "F", "length_ang": 1.427, "bond_order": 0.71, "charge": -0.52, "hydrogen_bonds_accepted": 0, "angle_from_the_leaving_atom": 110}, {"atoms": "B2–F4", "group": "F", "length_ang": 1.447, "bond_order": 0.67, "charge": -0.5, "hydrogen_bonds_accepted": 1, "angle_from_the_leaving_atom": 109}]}, {"point": "saddle 1", "what": "Between the two ends of its descents, B2–O5 breaks and H20 moves from O9 to O5.", "unstable_mode_per_cm": "102i", "that_mode_mostly_changes": ["B2–O5"], "free_energy_at_25_C_kJ_per_mol": {"ωB97M-V": 58.4, "PBE0-D3(BJ)": 53.4, "r²SCAN-D4": 46.6, "LC-ωPBE-D3(BJ)": 66.4, "ωB97M-V in C-PCM": 49.7}, "energy_without_thermal_terms_by_ωB97M-V_kJ_per_mol": -2.1, "centre": "B2", "centre's_charge": 1.07, "centre's_neighbours": [{"atoms": "B2–O5", "group": "OH(Si), which leaves", "length_ang": 2.141, "bond_order": 0.2, "charge": -0.85, "hydrogen_bonds_accepted": 1}, {"atoms": "B2–O1", "group": "OH", "length_ang": 1.347, "bond_order": 1.05, "charge": -0.78, "hydrogen_bonds_accepted": 0, "angle_from_the_leaving_atom": 101}, {"atoms": "B2–F3", "group": "F", "length_ang": 1.358, "bond_order": 0.81, "charge": -0.47, "hydrogen_bonds_accepted": 0, "angle_from_the_leaving_atom": 94}, {"atoms": "B2–F4", "group": "F", "length_ang": 1.359, "bond_order": 0.81, "charge": -0.46, "hydrogen_bonds_accepted": 0, "angle_from_the_leaving_atom": 96}], "other_changing_bonds": [{"atoms": "O5–H20", "length_ang": 1.023, "bond_order": 0.65}, {"atoms": "O9–H20", "length_ang": 1.55, "bond_order": 0.17}]}, {"point": "intermediate 1", "what": "an intermediate with the bond broken and nothing in its place", "molecules": "H₂PO₄⁻ + BHOF₂ + SiH₄O + 3 H₂O", "free_energy_at_25_C_kJ_per_mol": {"ωB97M-V": 54.4, "PBE0-D3(BJ)": 47.8, "r²SCAN-D4": 42.1, "LC-ωPBE-D3(BJ)": 61.9, "ωB97M-V in C-PCM": 44.9}, "energy_without_thermal_terms_by_ωB97M-V_kJ_per_mol": -2.3, "centre": "B2", "centre's_charge": 1.1, "centre's_neighbours": [{"atoms": "B2–O5", "group": "OH(Si), which leaves", "length_ang": 2.557, "bond_order": 0.08, "charge": -0.88, "hydrogen_bonds_accepted": 1}, {"atoms": "B2–O1", "group": "OH", "length_ang": 1.332, "bond_order": 1.09, "charge": -0.77, "hydrogen_bonds_accepted": 0, "angle_from_the_leaving_atom": 95}, {"atoms": "B2–F3", "group": "F", "length_ang": 1.347, "bond_order": 0.83, "charge": -0.45, "hydrogen_bonds_accepted": 0, "angle_from_the_leaving_atom": 89}, {"atoms": "B2–F4", "group": "F", "length_ang": 1.348, "bond_order": 0.83, "charge": -0.45, "hydrogen_bonds_accepted": 0, "angle_from_the_leaving_atom": 94}]}, {"point": "held point 1", "what": "No lower saddle was found for this part, in which B2–O10 forms. In its place this is the structure relaxed with B2–O10 held apart, from which DFT falls to the bonded side when it's let go.", "force_left_on_that_bond_eV_per_ang": 0.1, "free_energy_at_25_C_kJ_per_mol": {"ωB97M-V": 60.5, "PBE0-D3(BJ)": 52.1, "r²SCAN-D4": 48.2, "LC-ωPBE-D3(BJ)": 66.0, "ωB97M-V in C-PCM": 57.6}, "energy_without_thermal_terms_by_ωB97M-V_kJ_per_mol": 4.2, "centre": "B2", "centre's_charge": 1.12, "centre's_neighbours": [{"atoms": "B2–O5", "group": "OH(Si), which leaves", "length_ang": 4.008, "bond_order": 0, "charge": -0.9, "hydrogen_bonds_accepted": 2}, {"atoms": "B2–O1", "group": "OH", "length_ang": 1.329, "bond_order": 1.11, "charge": -0.77, "hydrogen_bonds_accepted": 0, "angle_from_the_leaving_atom": 120}, {"atoms": "B2–F3", "group": "F", "length_ang": 1.344, "bond_order": 0.85, "charge": -0.44, "hydrogen_bonds_accepted": 0, "angle_from_the_leaving_atom": 65}, {"atoms": "B2–F4", "group": "F", "length_ang": 1.343, "bond_order": 0.84, "charge": -0.45, "hydrogen_bonds_accepted": 0, "angle_from_the_leaving_atom": 85}, {"atoms": "B2–O10", "group": "O(P)", "length_ang": 3.097, "bond_order": 0.04, "charge": -1.05, "hydrogen_bonds_accepted": 1, "angle_from_the_leaving_atom": 39}]}, {"point": "the products' complex", "molecules": "BH₃PO₅F₂⁻ + SiH₄O + 3 H₂O", "free_energy_at_25_C_kJ_per_mol": {"ωB97M-V": 6.7, "PBE0-D3(BJ)": 0.4, "r²SCAN-D4": -2.4, "LC-ωPBE-D3(BJ)": 8.7, "ωB97M-V in C-PCM": -0.7}, "energy_without_thermal_terms_by_ωB97M-V_kJ_per_mol": -60.8, "centre": "B2", "centre's_charge": 1.0, "centre's_neighbours": [{"atoms": "B2–O5", "group": "OH(Si), which leaves", "length_ang": 4.362, "bond_order": 0, "charge": -0.91, "hydrogen_bonds_accepted": 1}, {"atoms": "B2–O1", "group": "OH", "length_ang": 1.436, "bond_order": 0.82, "charge": -0.8, "hydrogen_bonds_accepted": 1}, {"atoms": "B2–F3", "group": "F", "length_ang": 1.421, "bond_order": 0.71, "charge": -0.52, "hydrogen_bonds_accepted": 0}, {"atoms": "B2–F4", "group": "F", "length_ang": 1.415, "bond_order": 0.71, "charge": -0.52, "hydrogen_bonds_accepted": 0}, {"atoms": "B2–O7", "group": "O(P)", "length_ang": 1.509, "bond_order": 0.68, "charge": -0.89, "hydrogen_bonds_accepted": 0}]}], "barrier": {"at_25_C_kJ_per_mol": {"ωB97M-V": 60.5, "PBE0-D3(BJ)": 53.4, "r²SCAN-D4": 51.0, "LC-ωPBE-D3(BJ)": 66.4, "ωB97M-V in C-PCM": 57.6}, "range_over_the_methods_kJ_per_mol": 15.4, "that_range_as_percent_of_ωB97M-V's_barrier": 25, "by_ωB97M-V_it_runs": "from the separate reactants to held point 1", "its_parts_by_ωB97M-V_kJ_per_mol": {"energy_in_a_vacuum": -141.5, "the_continuum": 145.7, "zero_point_energy": 4.2, "thermal_enthalpy": 0.5, "minus_T_times_entropy": 51.7}, "the_same_rise_by_the_structures'_B3LYP-D4_kJ_per_mol": 50.5}, "rates": [{"celsius": 25, "barrier_by_ωB97M-V_kJ_per_mol": 60.5, "log10_of_the_rate_per_second_with_1_mol_per_L_of_etchant": {"ωB97M-V": 2.2, "PBE0-D3(BJ)": 3.4, "r²SCAN-D4": 3.9, "LC-ωPBE-D3(BJ)": 1.2, "ωB97M-V in C-PCM": 2.7}, "log10_of_the_dilute_rate_constant_from_the_separate_reactants_by_ωB97M-V_L_per_mol_s": 2.2}, {"celsius": 80, "barrier_by_ωB97M-V_kJ_per_mol": 70.8, "log10_of_the_rate_per_second_with_1_mol_per_L_of_etchant": {"ωB97M-V": 2.4, "PBE0-D3(BJ)": 3.4, "r²SCAN-D4": 4.2, "LC-ωPBE-D3(BJ)": 1.5, "ωB97M-V in C-PCM": 2.8}}, {"celsius": 160, "barrier_by_ωB97M-V_kJ_per_mol": 85.8, "log10_of_the_rate_per_second_with_1_mol_per_L_of_etchant": {"ωB97M-V": 2.6, "PBE0-D3(BJ)": 3.4, "r²SCAN-D4": 4.1, "LC-ωPBE-D3(BJ)": 1.8, "ωB97M-V in C-PCM": 3.0}}], "another_path": {"mechanism": "direct: no adduct of the new group was found to lie on the path", "points": ["the reactants' complex", {"point": "saddle 2", "what": "Between the two ends of its descents, B2–O7 forms, B2–O5 breaks and H20 moves from O7 to O5.", "unstable_mode_per_cm": "33i", "that_mode_mostly_changes": ["B2–O7"], "free_energy_at_25_C_kJ_per_mol": {"ωB97M-V": 81.4, "PBE0-D3(BJ)": 79.1, "r²SCAN-D4": 73.4, "LC-ωPBE-D3(BJ)": 91.1, "ωB97M-V in C-PCM": 83.1}, "energy_without_thermal_terms_by_ωB97M-V_kJ_per_mol": 20.6, "centre": "B2", "centre's_charge": 1.12, "centre's_neighbours": [{"atoms": "B2–O5", "group": "OH(Si), which leaves", "length_ang": 3.769, "bond_order": 0, "charge": -0.94, "hydrogen_bonds_accepted": 0}, {"atoms": "B2–O1", "group": "OH", "length_ang": 1.339, "bond_order": 1.06, "charge": -0.75, "hydrogen_bonds_accepted": 0, "angle_from_the_leaving_atom": 91}, {"atoms": "B2–F3", "group": "F", "length_ang": 1.341, "bond_order": 0.85, "charge": -0.44, "hydrogen_bonds_accepted": 0, "angle_from_the_leaving_atom": 119}, {"atoms": "B2–F4", "group": "F", "length_ang": 1.339, "bond_order": 0.85, "charge": -0.44, "hydrogen_bonds_accepted": 0, "angle_from_the_leaving_atom": 64}, {"atoms": "B2–O7", "group": "O(P)", "length_ang": 2.722, "bond_order": 0.06, "charge": -1.0, "hydrogen_bonds_accepted": 2, "angle_from_the_leaving_atom": 44}]}, "the products' complex"], "barrier_at_25_C_kJ_per_mol": {"ωB97M-V": 81.4, "PBE0-D3(BJ)": 79.1, "r²SCAN-D4": 76.2, "LC-ωPBE-D3(BJ)": 91.1, "ωB97M-V in C-PCM": 83.1}}, "net_reaction": {"about": "That bond's reaction with the neutral reagent, between separate molecules in the continuum with no explicit water, each at 1 mol/L but for water, which is pure. Against eight measured equilibria, ωB97M-V's net reactions are 28 kJ/mol (109%) too favourable for the four in which HF replaces a borate's OH, and 6 (47%) off on average for the rest.", "smiles": "O=P(O)(O)O + O[B-](F)(F)O[SiH3] >> O=P(O)(O)O[B-](O)(F)F + O[SiH3]", "free_energy_at_25_C_kJ_per_mol": {"ωB97M-V": -21.6, "PBE0-D3(BJ)": -24.5, "r²SCAN-D4": -23.2, "LC-ωPBE-D3(BJ)": -22.8, "CCSD(T)": -23.7, "ωB97M-V in C-PCM": -26.8}, "energy_without_thermal_terms_by_ωB97M-V_kJ_per_mol": -29.3}, "starts_in_the_search": 9723, "doubts": ["Some of these results are doubtful; see the notes after them."], "series": ["B⁻–OSiH₃, with OH or F on the centre, in which what changes is the number of F groups on the centre", "[B(OH)F₂–OSiH₃]⁻ with each etchant"], "structures_ang": {"the separate cluster": ["O 1.207 1.140 -0.076", "B 0.463 0.500 0.987", "F 0.116 1.437 2.025", "F 1.267 -0.514 1.631", "O -0.758 -0.089 0.471", "Si -1.013 -0.805 -0.977", "H 2.064 1.460 0.237", "H 0.062 -1.778 -1.314", "H -1.102 0.183 -2.085", "H -2.305 -1.533 -0.898"], "the reactants' complex": ["O -0.172 0.896 1.424", "B 1.093 0.198 1.364", "F 1.505 -0.213 2.666", "F 2.085 1.137 0.886", "O 1.052 -0.957 0.473", "Si 2.289 -1.802 -0.207", "O -2.372 -0.174 -1.677", "P -1.470 1.077 -1.970", "O -1.259 1.898 -0.647", "O -0.070 0.458 -2.358", "O -2.084 1.930 -3.016", "O -2.270 -0.607 2.519", "O -1.523 -1.799 0.114", "O 2.014 1.883 -1.748", "H -0.871 0.373 1.870", "H 3.003 -0.996 -1.228", "H 1.693 -2.992 -0.858", "H 3.272 -2.240 0.818", "H -2.030 -0.830 -0.961", "H -0.795 1.443 0.156", "H 0.736 1.043 -2.163", "H -3.116 -0.140 2.614", "H -2.143 -1.076 3.359", "H -1.921 -1.496 0.959", "H -0.571 -1.551 0.214", "H 1.839 2.834 -1.816", "H 2.088 1.702 -0.787"], "saddle 1": ["O -0.302 2.464 -0.228", "B 0.821 2.397 -0.967", "F 1.966 1.839 -0.495", "F 1.000 3.302 -1.964", "O 0.352 0.740 -2.240", "Si 0.212 0.919 -3.890", "O 0.188 -1.952 0.564", "P -0.996 -0.878 0.514", "O -1.394 -0.604 -0.915", "O -2.188 -1.647 1.216", "O -0.596 0.350 1.310", "O -0.140 0.120 3.947", "O -1.940 -1.912 3.815", "O 2.089 -1.241 -1.163", "H -0.404 1.709 0.424", "H 1.534 1.349 -4.395", "H -0.171 -0.381 -4.492", "H -0.815 1.935 -4.229", "H 0.957 -1.709 -0.034", "H -0.379 0.221 -1.747", "H -2.096 -1.775 2.215", "H 0.781 -0.151 4.080", "H -0.237 0.246 2.965", "H -1.242 -1.229 3.994", "H -1.536 -2.761 4.050", "H 1.646 -0.471 -1.581", "H 2.890 -0.881 -0.752"], "intermediate 1": ["O -0.276 2.459 -0.206", "B 0.917 2.469 -0.799", "F 1.988 1.793 -0.342", "F 1.163 3.324 -1.811", "O 0.397 0.516 -2.366", "Si 0.183 0.891 -3.963", "O 0.183 -1.909 0.585", "P -1.030 -0.871 0.511", "O -1.441 -0.632 -0.918", "O -2.197 -1.660 1.235", "O -0.666 0.381 1.291", "O -0.206 0.193 3.933", "O -1.875 -1.952 3.828", "O 2.105 -1.264 -1.134", "H -0.419 1.691 0.435", "H 1.491 1.363 -4.470", "H -0.253 -0.302 -4.734", "H -0.835 1.960 -4.129", "H 0.952 -1.672 -0.018", "H -0.362 0.100 -1.844", "H -2.078 -1.799 2.230", "H 0.729 -0.016 4.075", "H -0.303 0.305 2.950", "H -1.220 -1.225 3.994", "H -1.406 -2.774 4.036", "H 1.623 -0.579 -1.655", "H 2.839 -0.791 -0.714"], "held point 1": ["O 0.644 -2.802 1.744", "B -0.158 -1.791 2.061", "F -1.489 -1.903 1.911", "F 0.267 -0.628 2.579", "O -1.750 0.459 -0.849", "Si -3.186 -0.362 -0.808", "O 1.887 0.985 -2.101", "P 1.792 0.153 -0.737", "O 3.088 -0.585 -0.574", "O 0.523 -0.669 -0.744", "O 1.725 1.247 0.427", "O 3.182 -2.218 1.557", "O -0.679 2.307 0.865", "O -0.486 2.055 -2.730", "H 1.631 -2.585 1.746", "H -4.092 0.243 -1.814", "H -3.816 -0.244 0.531", "H -2.967 -1.795 -1.124", "H 0.820 1.646 0.599", "H -0.540 2.986 -2.466", "H 1.020 1.416 -2.362", "H 3.192 -1.593 0.779", "H 3.514 -1.700 2.306", "H -0.858 -0.045 -0.791", "H -0.965 2.155 1.779", "H -1.224 1.693 0.319", "H -1.076 1.576 -2.103"], "the products' complex": ["O -0.780 1.595 1.853", "B -0.140 0.316 1.977", "F 1.219 0.365 1.564", "F -0.200 -0.113 3.324", "O 1.859 -0.589 -1.793", "Si 3.167 0.179 -1.130", "O -0.813 -0.781 1.188", "P -1.375 -0.829 -0.256", "O -1.367 -2.330 -0.705", "O -2.911 -0.519 -0.198", "O -0.631 0.060 -1.211", "O -3.426 1.375 1.474", "O -0.138 2.679 -0.629", "O 0.960 -3.158 -1.491", "H -0.512 2.066 1.032", "H 3.638 -0.511 0.095", "H 2.841 1.592 -0.816", "H 4.253 0.132 -2.140", "H 0.936 -0.289 -1.552", "H -0.456 -2.685 -1.000", "H -3.179 0.222 0.457", "H -3.865 1.052 2.276", "H -2.473 1.527 1.732", "H 0.819 2.805 -0.712", "H -0.299 1.757 -0.942", "H 1.437 -2.300 -1.612", "H 1.434 -3.619 -0.782"], "saddle 2": ["O 0.040 1.931 -2.032", "B -0.731 0.836 -2.027", "F -1.777 0.657 -1.208", "F -0.563 -0.098 -2.972", "O 2.285 -1.392 -1.645", "Si 1.839 -2.967 -1.834", "O 0.783 -0.047 0.054", "P 1.311 0.968 1.039", "O 0.468 2.327 0.670", "O 0.849 0.606 2.513", "O 2.768 1.271 1.055", "O -2.311 2.258 1.346", "O -1.067 -1.926 0.631", "O -1.668 -0.118 2.641", "H 0.059 2.391 -1.166", "H 1.907 -3.714 -0.550", "H 2.791 -3.567 -2.799", "H 0.458 -3.091 -2.368", "H -2.050 0.674 2.195", "H 1.750 -0.842 -1.005", "H -0.121 0.320 2.600", "H -2.783 2.077 0.519", "H -1.375 2.349 1.072", "H 0.832 3.132 1.077", "H -1.676 -1.964 -0.122", "H -0.383 -1.256 0.372", "H -1.636 -0.815 1.943"]}, "notes_on_the_results": {"doubts": ["The highest point of the climb is held point 1, and no saddle, so the barrier is only a rough one."]}, "run_times": ["search by a learned potential (OrbMol-v2) plus a model of solvation (27 atoms): 937 s on 32 vCPUs (AMD EPYC).", "convergence of saddles, with the descents to their ends, by B3LYP-D4 in C-PCM water, in PySCF, 3 runs (27 atoms): 776 to 1,043 s each on 8 vCPUs (AMD EPYC).", "relaxation of the lowest candidates by B3LYP-D4 in C-PCM water, in PySCF, 3 runs (27 atoms): 438 to 595 s each on 8 vCPUs (AMD EPYC).", "vibrations by B3LYP-D4 in C-PCM water, in PySCF, 6 runs (27 atoms): 508 to 707 s each on 32 vCPUs (AMD EPYC, Intel Xeon).", "def2-TZVPD single points in PySCF, in four functionals in SMD water, and in ωB97M-V also in C-PCM and a vacuum, 7 runs (27 atoms): 554 to 841 s each on 8 vCPUs (AMD EPYC, Intel Xeon).", "search by a learned potential (OrbMol-v2) plus a model of solvation, 3 runs (6 to 10 atoms): 18 to 236 s each on 4 vCPUs (AMD EPYC, Intel Xeon).", "relaxation of the lowest candidates by B3LYP-D4 in C-PCM water, in PySCF, 5 runs (6 to 17 atoms): 17 to 276 s each on 4 vCPUs (AMD EPYC, Intel Xeon).", "vibrations by B3LYP-D4 in C-PCM water, in PySCF, 3 runs (6 to 10 atoms): 21 to 122 s each on 4 vCPUs (AMD EPYC, Intel Xeon).", "search by a learned potential (OrbMol-v2) plus a model of solvation, 2 runs (12 to 17 atoms): 89 to 428 s each on 16 vCPUs (AMD EPYC, Intel Xeon).", "vibrations by B3LYP-D4 in C-PCM water, in PySCF, 2 runs (12 to 17 atoms): 80 to 212 s each on 16 vCPUs (AMD EPYC).", "def2-TZVPD single points in PySCF, in four functionals in SMD water, and in ωB97M-V also in C-PCM and a vacuum, 5 runs (6 to 17 atoms): 39 to 200 s each on 4 vCPUs (AMD EPYC, Intel Xeon)."]}